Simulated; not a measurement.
{"material": "amorphous Hf₇₅Ta₂₀La₅ oxide", "nominal_atomic_percent": {"Hf": 24.39, "La": 1.63, "O": 67.48, "Ta": 6.5}, "how_its_cells_were_made": "The learned potential PET-MAD-S 1.6 cooled 6 melts of about 98 atoms (starting temperature 4200 to 4400 K) at 93 to 98 K/ps, with its pressure corrected to DFT's, to 45% of their starting temperature, and then to 300 K in a few ps. VASP, in r²SCAN+rVV10 without spin, then relaxed each glass's atoms and volume at 0 K. Springs kept the hot anions from pairing. So fast a quench leaves more disorder than a real glass has, and the composition may really crystallise or unmix.", "cell": "Number 3 of 6. One cell's values scatter about the glass's.", "atoms_in_the_cell": {"Hf": 24, "La": 2, "O": 66, "Ta": 6}, "structure": {"method": "A learned potential's quench, last relaxed in r²SCAN+rVV10 by our DFT code.", "cubic_cell_side_angstrom": 10.898, "positions_angstrom": {"Hf": [[5.13, 0.93, 3.11], [9.01, 3.74, 3.4], [5.7, 7.62, 7.63], [3.51, 6.65, 4.98], [0.83, 4.7, 6.06], [3.61, 2.82, 5.8], [3.82, 9.67, 0.58], [9.84, 10.24, 7.24], [4.53, 10.55, 6.13], [2.0, 9.59, 4.01], [10.51, 4.78, 9.02], [1.21, 0.89, 1.6], [3.22, 5.24, 8.22], [3.82, 2.19, 10.36], [7.24, 1.9, 6.07], [5.51, 6.25, 0.31], [10.86, 1.68, 4.69], [6.65, 0.05, 8.98], [6.27, 5.59, 3.43], [2.27, 6.77, 10.86], [6.0, 3.72, 8.41], [0.71, 3.99, 1.4], [0.81, 6.89, 3.0], [8.36, 5.23, 6.17]], "La": [[7.43, 9.97, 1.36], [0.09, 9.25, 10.35]], "O": [[5.43, 10.27, 10.41], [2.28, 10.03, 1.91], [0.7, 5.22, 10.66], [2.9, 3.63, 0.37], [9.69, 8.51, 8.5], [5.14, 10.16, 2.04], [6.45, 6.89, 1.94], [5.47, 3.07, 6.43], [8.31, 0.7, 7.34], [3.08, 4.79, 6.16], [1.37, 4.33, 8.0], [9.97, 4.26, 5.1], [7.57, 4.31, 2.13], [1.4, 6.15, 4.87], [2.5, 8.79, 10.0], [8.16, 0.36, 10.27], [4.17, 5.18, 3.72], [10.15, 5.55, 7.16], [3.27, 1.11, 6.6], [2.72, 0.63, 10.88], [2.82, 9.0, 5.88], [1.42, 2.9, 5.35], [7.49, 9.26, 3.53], [0.85, 7.61, 1.1], [7.53, 6.88, 7.1], [6.92, 1.48, 2.07], [0.97, 9.43, 7.8], [9.86, 2.96, 8.97], [0.07, 0.29, 5.99], [2.76, 7.74, 3.45], [0.28, 8.56, 3.79], [6.27, 7.25, 9.66], [0.9, 0.4, 3.53], [2.22, 5.35, 2.0], [8.47, 2.76, 0.28], [5.26, 4.58, 1.64], [6.07, 0.77, 4.85], [5.57, 6.88, 4.92], [4.29, 9.37, 8.01], [3.99, 7.63, 0.81], [3.75, 10.75, 4.21], [10.43, 5.19, 2.57], [10.4, 0.14, 0.83], [3.82, 5.7, 10.11], [4.67, 2.23, 1.39], [7.74, 3.67, 7.33], [2.01, 2.67, 2.44], [5.8, 0.78, 7.38], [8.82, 1.96, 4.71], [10.43, 2.54, 2.66], [1.81, 6.82, 8.76], [7.12, 9.1, 8.42], [6.41, 4.51, 10.33], [3.92, 3.31, 8.62], [8.9, 5.89, 9.53], [5.99, 9.01, 6.07], [3.67, 7.04, 7.11], [7.3, 4.13, 4.68], [8.69, 8.37, 0.06], [5.34, 5.5, 7.89], [8.92, 9.04, 5.89], [8.09, 6.5, 4.46], [5.93, 2.1, 9.94], [10.47, 0.3, 9.03], [0.46, 2.36, 0.19], [4.14, 2.65, 3.84]], "Ta": [[7.49, 8.28, 5.05], [3.58, 3.84, 2.31], [9.77, 1.55, 10.24], [6.74, 3.06, 0.86], [8.25, 7.63, 9.32], [2.53, 8.54, 7.93]]}}, "density": {"method": "The volume that VASP's r²SCAN+rVV10 gave after the learned potential's quench.", "known_error": "It was 4% from the measured density (root mean square) in 45 oxide glasses and dense films.", "g_per_cm3": 8.6}, "thermal_conductivity": {"method": "Calculated by the harmonic theory of Allen and Feldman, in r²SCAN+rVV10 without spin, by our plane-wave PAW DFT code. That relaxed the cell's atoms again at its volume, to 0.003 eV/Å, and found its force constants by perturbation theory, at 500 eV and Γ. They were interpolated to 4×4×4 wavevectors, with the long-ranged forces of the Born charges. A mode's diffusivity sums its couplings to the others by the heat flux, and we gave that sum's delta function a Gaussian's standard deviation of 1.1 meV, which is four spacings of the lower half of the modes. The modes have Bose–Einstein statistics, and the structure is frozen at every temperature. Anharmonicity, the long free paths of sound waves, any electrons' heat and a film's interfaces are left out.", "known_error": "It usually reads low, and it failed its check on films. For about 55 bulk oxide glasses at room temperature, it gave a median 0.8 of the measured value, and 0.65 to 1.1 for eight in ten. About a quarter of those were measured as diffusivities, which we multiplied by our own heat capacities. For 19 oxide and nitride films the median was 0.8 too, but that range was 0.5 to 1.6, and it predicted the changes between one laboratory's films no better than assuming none. In–Zn and In–Ga–Zn oxides read 0.45 to 0.75, and no oxide of Hf or Zr could be checked. Other temperatures are nearly unchecked, and the cold values can be much lower still, as Si₃N₄'s was at 100 K.", "at_300_k_w_per_m_k": 0.752, "along_x_y_and_z_at_300_k_w_per_m_k": [0.721, 0.731, 0.803], "by_temperature_w_per_m_k": {"100 K": 0.385, "150 K": 0.52, "200 K": 0.623, "250 K": 0.698, "300 K": 0.752, "400 K": 0.82, "500 K": 0.858, "600 K": 0.881}}, "dielectric_response": {"method": "Perturbation theory in r²SCAN+rVV10 by our DFT code, on a shifted 2×2×2 mesh, with the ions' part from the harmonic modes at Γ. One soft mode can dominate that part in a cell.", "known_error": "These weren't themselves checked against measurements. In 356 oxide cells both constants were a median 2% above those of a method in VASP, whose static constant erred by about 25% against measured oxides. That one was 1.6 to 1.8 times too high for five of nine films with much La or Zr, and only 0.4 to 0.6 of the four highest measured constants, those of Nb₂O₅, SrTa₂O₆, LaLuO₃ and a bismuth borate.", "electronic_dielectric_constant": 4.21, "static_dielectric_constant": 18.4, "mean_born_charges_e": {"Hf": 4.94, "La": 4.38, "O": -2.46, "Ta": 5.81}}, "run_times": ["r²SCAN+rVV10 relaxation, perturbation theory with a field and Allen–Feldman sums in our DFT code (98 atoms): 840 s on 16 vCPUs (AMD EPYC)."]}